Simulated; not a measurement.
{"formula": "CaZr4O9", "space_group": "C2/m", "property": "band gap", "method": {"name": "HSE06, without phonons or spin–orbit coupling, but for the values that name the coupling", "program": "dft", "known_error": "In our tests on 150 semiconductors to which it gave 1 to 4 eV, HSE06 missed the measured gap by 0.3 eV on average, and was up to about 1 eV too narrow in ionic ones."}, "values": {"band_gap_eV": 3.46, "gap_type": "direct", "valence_top_at": "Γ", "conduction_bottom_at": "Γ", "least_direct_gap_eV": 3.46, "band_gap_with_spin_orbit_eV": 3.46}, "structure": {"cell": {"a": 32.681, "b": 3.473, "c": 6.134, "beta": 92.28}, "sites": [["Ca", "2a", 0, 0, 0], ["Ca", "2d", 0, 0.5, 0.5], ["Zr", "4i", 0.0873, 0, 0.6688], ["Zr", "4i", 0.1919, 0, 0.3962], ["Zr", "4i", 0.2934, 0, 0.1161], ["Zr", "4i", 0.3951, 0, 0.8257], ["O", "4i", 0.0263, 0, 0.6928], ["O", "4i", 0.0727, 0, 0.0606], ["O", "4i", 0.1286, 0, 0.3949], ["O", "4i", 0.182, 0, 0.7578], ["O", "4i", 0.2301, 0, 0.1196], ["O", "4i", 0.2842, 0, 0.4764], ["O", "4i", 0.3314, 0, 0.8397], ["O", "4i", 0.39, 0, 0.1828], ["O", "4i", 0.4318, 0, 0.5612]], "relaxed_in": "r²SCAN", "starting_structure": "a calculated one from the Alexandria database"}, "ground_state": {"method": "r²SCAN", "program": "dft", "energy_above_hull_meV_per_atom": 102, "band_gap_eV": 2.38, "magnetic_order": "none"}, "notes_on_the_results": {"notes": ["Spin–orbit coupling doesn't change the gap in r²SCAN on this structure, and so is taken not to change HSE06's.", "The remaining notes are on the crystal's structure and ground state.", "Another structure of this formula, one from the Materials Project in space group C2/c, lies 98 meV per atom below the crystal."]}, "run_times": {"this_property": ["HSE06 single point with band energies (28 atoms, 49 k-points, bands at 5 k-points): 59 s on 16 vCPUs (AMD EPYC).", "r²SCAN+SOC single point with band energies (28 atoms, 49 k-points, with a search for the band edges over many further k-points): 39 s on 16 vCPUs (AMD EPYC).", "Together these used 26 vCPU-minutes.", "Of these, the runs added for a study of the band edges with spin–orbit coupling (methods run: r²SCAN+SOC) used 10 vCPU-minutes.", "A calculation may also rest on runs that weren't added for it."]}}